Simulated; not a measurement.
{"formula": "Ca2NiSn3", "space_group": "Cm", "property": "Bader charges", "method": {"name": "r²SCAN, with Bader's analysis of the density", "program": "our DFT code", "known_error": "In our tests on over 100 crystals, our DFT code's and VASP's mean charges of an element differed by 0.01 e in the median, and by about 0.3 e at most, in perchlorates, where our DFT code's match a calculation with all the electrons."}, "notes": ["Sites are numbered by element in the order of the structure's list, and are given only where an element's atoms differ by 0.05 e or more.", "A Bader charge is not an oxidation state: in a salt it's usually smaller, and in an alloy it also counts how the atoms share the space.", "Our own script averages the atoms' charges, and gives any maximum of the density on a bond between two like atoms of a non-metal or metalloid to those atoms.", "Electrons between the atoms, as in an electride, count as an atom's unless the density has a maximum there.", "The values leave out spin–orbit coupling."], "values": {"mean_charges_e": {"Ca": 1.35, "Ni": -0.72, "Sn": -0.66}, "charges_of_unlike_sites_e": {"Sn1": -0.61, "Sn2": -0.78, "Sn3": -0.59}, "mean_basin_volumes_Å3": {"Ca": 15.0, "Ni": 20.1, "Sn": 32.1}}, "structure": {"cell": {"a": 11.02, "b": 4.656, "c": 7.68, "beta": 131.96}, "sites": [["Ca", "2a", 0, 0, 0], ["Ca", "2a", 0.1125, 0, 0.5872], ["Ni", "2a", 0.3666, 0, 0.5254], ["Sn", "2a", 0.3784, 0, 0.1993], ["Sn", "2a", 0.6569, 0, 0.9138], ["Sn", "2a", 0.7403, 0, 0.4159]], "relaxed_in": "r²SCAN", "starting_structure": "a calculated one from the Alexandria database"}, "ground_state": {"method": "r²SCAN", "program": "our DFT code", "energy_above_hull_meV_per_atom": 82, "magnetic_order": "none"}, "run_times": {"this_property": ["Our DFT code, r²SCAN single point with Bader charges (6 atoms, 648 k-points): 49 s on 4 vCPUs (AMD EPYC)."]}}